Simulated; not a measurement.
{"formula": "RbLi2(BH4)3", "space_group": "P6_222", "property": "large polarons", "method": {"name": "r²SCAN, by Fröhlich's model and Feynman's solution of it, from the band masses, the Born charges and the vibrations at Γ", "program": "dft", "known_error": "In our tests on six simple semiconductors and halides, the electrons' coupling lay within 20% of the value that follows from measurements in five (listed by Devreese, arXiv:cond-mat/0004497) and was half of it in CuCl (whose measured phonon we took from memory), and holes, edges of d or f bands and compounds of Pb, Bi or Po weren't tested."}, "notes": ["The remaining notes are on the crystal's structure and ground state.", "The gap in r²SCAN is typically 20 to 30% too narrow, by our tests."], "values": {"electron_frohlich_coupling": null, "electron_polaron_binding_meV": null, "electron_polaron_mass_m_e": null, "hole_frohlich_coupling": null, "hole_polaron_binding_meV": null, "hole_polaron_mass_m_e": null, "mean_longitudinal_polar_phonon_meV": null}, "structure": {"cell": {"a": 7.314, "c": 11.61}, "sites": [["Rb", "3c", 0.5, 0, 0], ["Li", "6i", 0.1345, 0.269, 0], ["B", "3b", 0, 0, 0.5], ["B", "6f", 0.5, 0, 0.2946], ["H", "12k", 0.0395, 0.1524, 0.7739], ["H", "12k", 0.0769, 0.4226, 0.3091], ["H", "12k", 0.1403, 0.507, 0.9011]], "relaxed_in": "r²SCAN", "starting_structure": "a calculated one from the Materials Cloud three-dimensional crystals database, as copied in the data set Massive Atomic Diversity"}, "ground_state": {"method": "r²SCAN", "program": "dft", "energy_above_hull_meV_per_atom": 7, "magnetic_order": "none"}, "notes_on_the_results": {"notes": ["A vibration at Γ is imaginary, at 276i cm⁻¹, so the crystal would distort. That vibration's kinetic energy is 96% H. The model can't be solved with that vibration. ε∞, which doesn't depend on the vibrations, is 2.40."]}, "run_times": {"this_property": ["r²SCAN DFPT Γ-point phonons, permittivity and Born charges with their ground state (54 atoms, 32 k-points, further k-points of its own for the field's response): 98 s on 16 vCPUs (AMD EPYC).", "r²SCAN single point with band energies (54 atoms, 32 k-points, bands at 42 k-points): 17 s on 16 vCPUs (AMD EPYC).", "Together these used 31 vCPU-minutes."]}}